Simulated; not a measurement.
{"material": "amorphous SiO₂/largely crystalline HfO₂ with an oxide layer of 50% La and 50% Lu", "family": "dipole layers between amorphous silica and largely crystalline hafnia", "design": {"dopant": "La", "codopant": "Lu", "share": 50}, "added_cations_1e14_per_cm2": {"La": 3.63, "Lu": 3.63}, "method": "Learned potentials made this structure. NEP89 quenched the two films, and PET-MAD relaxed them, and then, with every mass set to 25 u, melted the middle of the stack at 5000 K, held it at 3200 K for 4.5 ps, cooled it to 1400 K in 9 ps and then to 100 K, and relaxed it. r²SCAN at 500 eV (PAW, Γ point, dipole correction) then relaxed it for up to 12 steps, towards 0.12 eV/Å. Atoms tagged 0 stayed where the potentials put them, and those tagged 2 moved as one body. The undoped stacks' and crystalline oxides' values were calculated beforehand in the DFT code, with the same PAW files. A threshold shift is the vacuum step of a blank, which is the same stack with a layer of HfO₂, less this stack's.", "check_against_measurements": "This method missed its check: for six elements, differences between mean shifts were 0.32 V off, where 0.25 was allowed and predicting no change gives 0.44. That supports a large change's direction, and not its size. The other quantities are unchecked. No measured shift was compared for Lu.", "limits": "There is no silicon channel, gate metal or fixed charge, and the layer was put at the interface by hand. The potentials have no explicit long-range electrostatics. PET-MAD's energies favour large dipoles more than r²SCAN's do, so it probably exaggerates differences between layers. The slab's free faces can set its gap. The melt's height is fixed by an assumed volume for each oxide, which the added thickness mostly repeats.", "note": "This is one small glass. Its step scatters from glass to glass by 0.6 to 1.2 V, depending on the layer, so only the mean of many is a prediction. A state's shares are as the DFT code divides it among the atoms, and another division would give other shares.", "zero_of_the_shifts": "The blank only adds HfO₂ to HfO₂, which should shift nothing, yet its vacuum step lies 0.26 ± 0.05 V from that of the stack with no layer, for an unknown cause. So the zero of these shifts is unsure by about that much, and those from the blank were mostly more negative than the measured ones.", "threshold_shift_of_all_cells_V": {"mean": -0.413, "standard_error": 0.068, "cells": 128, "mean_from_the_stack_with_no_layer": -0.148}, "r2SCAN": {"vacuum_step_hafnia_less_silica_eV": -1.285, "slab_gap_eV": 3.672, "highest_filled_state_shares": {"O": 0.85, "Si": 0.0, "Hf": 0.0, "La": 0.01, "Lu": 0.13}, "lowest_empty_state_shares": {"O": 0.4, "Si": 0.0, "Hf": 0.59, "La": 0.0, "Lu": 0.0}, "threshold_shift_V": -0.621, "largest_force_left_eV_per_angstrom": 0.117, "dopants": {"La": {"effective_coordination_number": 5.01, "oxygen_bond_angstrom": 2.421, "share_of_its_oxygens_on_Si": 0.63, "share_of_its_oxygens_on_Hf": 0.42}, "Lu": {"effective_coordination_number": 5.03, "oxygen_bond_angstrom": 2.203, "share_of_its_oxygens_on_Si": 0.39, "share_of_its_oxygens_on_Hf": 0.56}}, "Si_O_Si_bridges": 41, "oxygens_on_one_Si": 14, "O_O_bonds": 0}, "structure_from_the_learned_potentials": {"cell_angstrom": [10.5, 10.5, 29.0], "elements": "O O O O O Si O Si O O O O Si O Si O Si O Si O O O O Si O Si Si Si O Si O O O Si O Si Si O Si Si O O Si O O Si O Si O O O O O O O Si Si O O O O Si O O O O O O Si O O Si O Hf O O O O Hf Hf O O Hf O O Hf O O Hf O Hf O O O O O Hf O Hf O O O O O O O Hf O O O Hf Hf Hf O O Hf O Hf Hf O O O Hf Hf Hf O O O O O O Hf Hf Hf O O Hf O O O O O O Hf O O O O O La Lu O La O La Lu Lu O O O O La O Lu", "tags": "00010111010101100110000000010110111000000010110111001100010111111011110112222121121122112121222212112222122121122112121222111122211211121111121211111111111111111111", "positions_angstrom": [[1.98, 3.914, 7.81], [7.871, 2.614, 7.928], [5.545, 5.747, 6.432], [4.314, 7.367, 9.609], [4.013, 0.08, 5.852], [10.459, 2.322, 10.24], [4.593, 4.942, 10.6], [0.832, 6.079, 11.287], [9.98, 6.447, 5.05], [6.385, 0.607, 11.897], [4.756, 4.007, 8.199], [7.139, 0.766, 9.479], [0.583, 4.335, 8.539], [6.083, 9.016, 10.353], [2.853, 10.308, 12.284], [0.914, 9.46, 8.789], [7.845, 2.907, 6.313], [9.428, 8.688, 13.266], [1.932, 0.067, 9.381], [8.814, 4.104, 5.791], [8.344, 1.584, 5.477], [6.611, 7.559, 8.109], [1.002, 4.284, 5.396], [5.262, 9.753, 6.468], [1.362, 9.98, 6.275], [8.335, 0.04, 6.0], [10.143, 5.045, 5.89], [9.106, 8.087, 11.789], [5.351, 8.254, 5.844], [10.129, 4.726, 14.097], [0.811, 3.061, 11.371], [2.798, 0.661, 8.103], [3.068, 6.119, 17.683], [7.099, 10.212, 10.714], [1.507, 0.496, 12.926], [9.176, 7.733, 5.688], [5.084, 4.227, 6.63], [10.095, 8.07, 6.985], [2.203, 3.553, 6.222], [0.196, 9.522, 7.34], [6.27, 3.27, 6.062], [4.989, 9.603, 8.055], [5.246, 1.81, 11.959], [9.394, 0.018, 7.255], [8.88, 2.224, 10.595], [5.117, 3.678, 9.748], [2.123, 1.965, 5.917], [4.023, 6.448, 10.942], [3.16, 8.998, 13.135], [4.886, 6.815, 12.247], [6.756, 10.362, 6.339], [8.835, 9.25, 5.071], [3.912, 1.061, 12.588], [0.066, 7.509, 11.219], [10.26, 2.956, 8.712], [2.582, 0.539, 6.504], [6.294, 7.138, 6.561], [4.604, 2.298, 10.461], [7.734, 7.048, 5.88], [10.398, 5.603, 15.422], [6.738, 3.523, 9.995], [3.472, 6.252, 16.087], [2.467, 5.139, 15.48], [8.498, 9.465, 11.041], [0.817, 1.017, 10.002], [10.331, 5.324, 7.493], [3.112, 7.868, 15.742], [0.636, 5.205, 9.917], [7.695, 2.288, 9.475], [2.449, 6.324, 11.338], [3.7, 4.014, 5.813], [5.478, 8.368, 9.025], [9.188, 4.781, 19.864], [1.879, 7.339, 22.422], [5.376, 0.656, 23.95], [0.128, 0.969, 22.124], [5.375, 3.463, 23.888], [8.18, 0.895, 14.5], [8.879, 2.089, 22.417], [4.014, 10.312, 19.916], [10.487, 0.562, 16.198], [1.876, 0.656, 23.945], [0.017, 3.123, 19.613], [3.647, 0.636, 18.158], [5.38, 8.716, 23.896], [5.38, 7.34, 22.427], [8.056, 1.071, 17.497], [5.488, 9.489, 15.452], [3.629, 10.005, 23.522], [0.065, 3.219, 17.473], [0.13, 10.007, 23.52], [4.675, 4.93, 19.728], [3.628, 0.97, 22.13], [8.879, 5.904, 23.947], [5.374, 5.902, 23.95], [7.132, 8.748, 21.945], [9.31, 9.907, 17.558], [0.128, 6.222, 22.128], [7.274, 1.272, 19.32], [10.342, 6.281, 17.699], [1.877, 5.903, 23.943], [3.628, 6.223, 22.127], [1.875, 3.463, 23.883], [7.128, 6.224, 22.135], [1.249, 4.813, 19.309], [3.622, 3.493, 21.933], [0.126, 4.752, 23.512], [6.046, 10.083, 19.565], [0.128, 8.743, 21.942], [0.134, 8.703, 18.697], [0.033, 6.503, 19.598], [3.624, 4.753, 23.514], [5.377, 2.089, 22.421], [1.893, 7.179, 20.315], [6.9, 3.229, 18.789], [7.13, 10.006, 23.526], [5.024, 1.857, 20.205], [1.877, 2.088, 22.414], [7.144, 4.789, 19.844], [1.882, 8.714, 23.891], [8.877, 3.465, 23.886], [0.123, 3.494, 21.929], [1.204, 4.865, 17.11], [3.615, 3.244, 19.582], [7.196, 8.331, 19.563], [9.37, 8.707, 15.874], [7.126, 3.497, 21.935], [7.128, 0.974, 22.136], [8.88, 8.715, 23.899], [8.868, 7.417, 20.381], [2.11, 10.175, 20.379], [7.126, 4.754, 23.519], [3.985, 9.569, 16.717], [0.216, 9.986, 20.184], [7.137, 6.304, 18.611], [8.883, 0.657, 23.947], [3.707, 6.764, 19.517], [1.885, 2.434, 20.314], [5.444, 7.44, 20.355], [6.99, 7.354, 14.328], [0.212, 0.998, 18.843], [3.637, 8.747, 21.94], [8.586, 10.058, 19.671], [8.88, 7.342, 22.428], [4.957, 6.146, 15.524], [2.553, 0.062, 15.852], [0.396, 5.322, 12.722], [7.655, 8.645, 17.647], [5.59, 3.114, 12.789], [8.227, 6.605, 16.364], [7.768, 9.417, 14.57], [8.098, 6.845, 11.682], [0.904, 9.297, 14.602], [3.905, 8.607, 18.59], [2.074, 2.815, 13.092], [1.703, 1.424, 17.328], [9.112, 2.138, 15.705], [0.245, 3.215, 14.429], [8.519, 4.534, 14.086], [8.846, 2.126, 20.352], [2.772, 3.277, 17.76], [6.809, 5.31, 12.688], [2.833, 10.084, 10.645], [4.865, 7.844, 14.147]]}, "structure_after_r2SCAN": {"cell_angstrom": [10.5, 10.5, 29.0], "elements": "O O O O O Si O Si O O O O Si O Si O Si O Si O O O O Si O Si Si Si O Si O O O Si O Si Si O Si Si O O Si O O Si O Si O O O O O O O Si Si O O O O Si O O O O O O Si O O Si O Hf O O O O Hf Hf O O Hf O O Hf O O Hf O Hf O O O O O Hf O Hf O O O O O O O Hf O O O Hf Hf Hf O O Hf O Hf Hf O O O Hf Hf Hf O O O O O O Hf Hf Hf O O Hf O O O O O O Hf O O O O O La Lu O La O La Lu Lu O O O O La O Lu", "tags": "00010111010101100110000000010110111000000010110111001100010111111011110112222121121122112121222212112222122121122112121222111122211211121111121211111111111111111111", "positions_angstrom": [[1.98, 3.914, 7.81], [7.871, 2.614, 7.928], [5.545, 5.747, 6.432], [4.3, 7.339, 9.526], [4.013, 0.08, 5.852], [10.418, 2.309, 10.234], [4.536, 4.933, 10.592], [0.834, 6.217, 11.151], [9.98, 6.447, 5.05], [6.394, 0.574, 11.908], [4.756, 4.007, 8.199], [6.966, 0.823, 9.434], [0.583, 4.335, 8.539], [6.023, 9.017, 10.348], [2.851, 10.372, 12.178], [0.914, 9.46, 8.789], [7.845, 2.907, 6.313], [9.478, 8.872, 13.03], [1.929, 0.081, 9.359], [8.814, 4.104, 5.791], [8.344, 1.584, 5.477], [6.611, 7.559, 8.109], [1.002, 4.284, 5.396], [5.262, 9.753, 6.468], [1.362, 9.98, 6.275], [8.335, 0.04, 6.0], [10.143, 5.045, 5.89], [9.149, 8.188, 11.6], [5.351, 8.254, 5.844], [10.138, 4.981, 13.945], [0.656, 3.121, 11.389], [2.798, 0.661, 8.103], [2.91, 6.582, 17.508], [7.034, 10.236, 10.626], [1.485, 0.581, 12.727], [9.176, 7.733, 5.688], [5.084, 4.227, 6.63], [10.095, 8.07, 6.985], [2.203, 3.553, 6.222], [0.196, 9.522, 7.34], [6.27, 3.27, 6.062], [4.989, 9.603, 8.055], [5.266, 1.832, 11.941], [9.394, 0.018, 7.255], [8.837, 2.116, 10.54], [5.12, 3.692, 9.744], [2.123, 1.965, 5.917], [4.01, 6.468, 10.882], [3.111, 9.056, 13.007], [4.901, 6.861, 12.158], [6.756, 10.362, 6.339], [8.835, 9.25, 5.071], [3.923, 1.094, 12.543], [0.084, 7.642, 10.974], [10.26, 2.956, 8.712], [2.582, 0.539, 6.504], [6.294, 7.138, 6.561], [4.643, 2.289, 10.432], [7.734, 7.048, 5.88], [10.246, 6.025, 15.157], [6.748, 3.582, 9.981], [3.388, 6.712, 15.95], [2.363, 5.697, 15.242], [8.465, 9.523, 10.837], [0.854, 1.055, 10.007], [10.331, 5.324, 7.493], [3.081, 8.329, 15.596], [0.675, 5.243, 9.866], [7.643, 2.296, 9.457], [2.444, 6.428, 11.266], [3.7, 4.014, 5.813], [5.46, 8.359, 9.003], [9.06, 5.289, 19.589], [1.765, 7.876, 22.114], [5.262, 1.193, 23.642], [0.014, 1.506, 21.815], [5.261, 4.0, 23.579], [8.238, 1.247, 14.174], [8.766, 2.626, 22.109], [3.897, 10.865, 19.593], [10.411, 0.97, 15.942], [1.762, 1.193, 23.637], [-0.102, 3.601, 19.309], [3.554, 1.147, 17.822], [5.266, 9.253, 23.588], [5.266, 7.877, 22.118], [7.931, 1.603, 17.193], [5.451, 9.874, 15.122], [3.516, 10.541, 23.213], [-0.121, 3.72, 17.205], [0.016, 10.543, 23.211], [4.557, 5.467, 19.453], [3.514, 1.507, 21.821], [8.765, 6.44, 23.639], [5.26, 6.439, 23.641], [7.019, 9.285, 21.636], [9.135, 10.398, 17.234], [0.014, 6.759, 21.819], [7.154, 1.798, 19.02], [10.238, 6.794, 17.419], [1.763, 6.439, 23.635], [3.514, 6.76, 21.819], [1.761, 4.0, 23.574], [7.014, 6.761, 21.826], [1.121, 5.282, 19.021], [3.508, 4.029, 21.624], [0.012, 5.289, 23.204], [5.93, 10.616, 19.288], [0.014, 9.28, 21.633], [0.03, 9.275, 18.304], [-0.09, 6.953, 19.319], [3.51, 5.29, 23.205], [5.263, 2.625, 22.112], [1.756, 7.698, 20.014], [6.773, 3.759, 18.493], [7.016, 10.543, 23.217], [4.883, 2.405, 19.888], [1.763, 2.625, 22.106], [7.009, 5.291, 19.578], [1.768, 9.251, 23.583], [8.763, 4.001, 23.578], [0.009, 4.031, 21.621], [1.06, 5.335, 16.82], [3.479, 3.797, 19.252], [7.078, 8.86, 19.296], [9.164, 9.176, 15.568], [7.012, 4.034, 21.626], [7.015, 1.51, 21.828], [8.766, 9.252, 23.591], [8.788, 7.972, 20.073], [2.002, 10.668, 20.065], [7.013, 5.29, 23.21], [3.943, 10.065, 16.391], [0.106, 10.475, 19.843], [7.016, 6.815, 18.368], [8.769, 1.194, 23.638], [3.594, 7.319, 19.264], [1.796, 2.943, 20.012], [5.339, 7.978, 20.071], [6.977, 7.632, 14.084], [0.111, 1.539, 18.585], [3.523, 9.283, 21.632], [8.468, 10.591, 19.354], [8.766, 7.879, 22.119], [4.909, 6.539, 15.499], [2.515, 0.564, 15.503], [0.329, 5.521, 12.554], [7.49, 9.148, 17.381], [5.622, 3.149, 12.735], [8.062, 7.098, 16.165], [7.694, 9.816, 14.082], [8.171, 6.913, 11.556], [0.811, 9.557, 14.5], [3.83, 9.125, 18.285], [2.069, 2.854, 13.005], [1.594, 1.882, 17.029], [9.004, 2.581, 15.409], [0.413, 3.583, 14.424], [8.563, 4.515, 13.94], [8.708, 2.648, 20.053], [2.616, 3.766, 17.428], [6.837, 5.424, 12.558], [2.894, 10.109, 10.562], [4.864, 8.084, 13.977]]}, "run_times": ["melt and quench of 2 cells with the learned potential PET-MAD, 64 runs (164 atoms): 2,017 to 5,329 s each on 4 vCPUs (AMD EPYC, Intel Xeon).", "r²SCAN relaxation, 128 runs (164 atoms): 129 to 757 s each on 16 vCPUs (AMD EPYC, Intel Xeon).", "HSE06 single point, 4 runs (164 atoms): 446 to 732 s each on 16 vCPUs (AMD EPYC, Intel Xeon)."]}